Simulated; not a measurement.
{"material": "amorphous Al₀.₈Si₀.₂O₀.₃₆N₀.₈₃ on GaN", "family": "amorphous insulators on GaN and silicon carbide", "design": {"channel": "GaN", "host": "Al", "guest": "Si", "share": 0.2, "nitrogen": 0.7}, "what": "one periodic stack of amorphous Al₀.₈Si₀.₂O₀.₃₆N₀.₈₃ and GaN(0001), with two interfaces", "formula": "Al53Ga120H18N179O26Si13", "method": "Quenched from the melt with the learned potential PET-MAD, and partly relaxed in r²SCAN with the channel's inner planes held. The barriers use this stack's line-up, HSE06 edges for the channel, and dielectric-dependent PBE0 edges for the vibrating glass. The channel is two mirrored halves, whose backs are capped with hydrogen and face each other across a gap.", "check_against_measurements": {"summary": "Barriers for holes were compared with 18 photoemission values from three groups, mostly of simple oxides on GaN. A change of insulator within one group's values was 0.63 eV off, against 1.03 eV for predicting no change, but among the metal oxides alone it was hardly better than predicting no change. Barriers for electrons failed the same check (1.6 eV off, no better than no change), and oxynitrides, the interface's own dipole and the other properties are unchecked.", "properties": {"barrier for holes": {"bar": "missed, with an error in a change of 0.63 eV, where 0.5 was allowed and predicting no change gives 1.03", "least_change_taken_as_resolved": "0.65 eV"}}, "failed": {"barrier for electrons": "an error in a change of 1.63 eV, against a bar of 0.50 and 1.60 for predicting no change"}}, "known_limit": "Against 12 measured cases on GaN and SiC, ten of this method's conduction edges were within about 0.8 eV, as often high as low. MgO's was about 3 eV too low, and that of an oxide of Al and Ti 1.5 eV too high. So a change in the barrier for electrons between insulators was no better than predicting none.", "caveats": ["By our own rule, a cell is partly crystallised if its cations' strongest Bragg peak is over half a perfect crystal's. Glassy ones have 0.15 to 0.4 of it, and some lie between.", "The hybrid's gaps of these glasses can miss those of real films by about 2 eV either way. Silica's is 9.9 eV against a measured 8.9 (Afanas'ev and Stesmans, 2000), and MgO's barriers on GaN are 2.3 eV for holes and 0.1 for electrons, against a measured 1.2 and 2.8 (Supardan and colleagues, 2019)."], "quench_ps": 13.8, "partly_crystallised": false, "strongest_bragg_peak_of_the_cations": 0.374, "barriers_ev": {"electrons": 1.921, "holes": -0.513}, "r2scan_gap_at_one_k_point_ev": 0.505, "largest_force_left_ev_angstrom": 0.029, "structure_from_learned_potential": {"lattice_angstrom": [[9.567, 5.524, 0.0], [-9.567, 5.524, 0.0], [0.0, 0.0, 46.17]], "sites_fractional": [["Ga", 0.0083, 0.5071, 0.6085], ["Ga", 0.1748, 0.837, 0.6094], ["Ga", 0.0033, 0.0055, 0.606], ["Ga", 0.1692, 0.3352, 0.6063], ["Ga", 0.3423, 0.6747, 0.6065], ["Ga", 0.3329, 0.1651, 0.606], ["Ga", 0.4926, 0.4924, 0.6045], ["Ga", 0.6762, 0.8394, 0.6083], ["Ga", 0.5038, 0.01, 0.6061], ["Ga", 0.6718, 0.343, 0.6072], ["Ga", 0.8394, 0.6727, 0.6068], ["Ga", 0.8358, 0.1738, 0.6077], ["N", 0.1725, 0.6703, 0.5935], ["N", 0.3353, 0.001, 0.592], ["N", 0.1686, 0.1708, 0.5926], ["N", 0.332, 0.5029, 0.5926], ["N", 0.5109, 0.8426, 0.5939], ["N", 0.5014, 0.3316, 0.5926], ["N", 0.6661, 0.6658, 0.5951], ["N", 0.8372, 0.0059, 0.5935], ["N", 0.6721, 0.1761, 0.5931], ["N", 0.8413, 0.5077, 0.5939], ["N", 0.0063, 0.839, 0.5946], ["N", 0.0038, 0.3386, 0.594], ["Ga", 0.1671, 0.6673, 0.5515], ["Ga", 0.3331, 0.9994, 0.5507], ["Ga", 0.167, 0.1672, 0.5506], ["Ga", 0.3323, 0.5002, 0.5505], ["Ga", 0.5016, 0.8348, 0.5514], ["Ga", 0.5003, 0.3323, 0.5506], ["Ga", 0.6668, 0.6671, 0.5515], ["Ga", 0.8335, 0.0008, 0.5512], ["Ga", 0.6673, 0.1678, 0.5511], ["Ga", 0.8347, 0.5007, 0.5514], ["Ga", 0.002, 0.8343, 0.5516], ["Ga", 0.0004, 0.3343, 0.5515], ["N", 0.0, 0.5, 0.5376], ["N", 0.1667, 0.8333, 0.5376], ["N", 0.0, 0.0, 0.5376], ["N", 0.1667, 0.3333, 0.5376], ["N", 0.3333, 0.6667, 0.5376], ["N", 0.3333, 0.1667, 0.5376], ["N", 0.5, 0.5, 0.5376], ["N", 0.6667, 0.8333, 0.5376], ["N", 0.5, 0.0, 0.5376], ["N", 0.6667, 0.3333, 0.5376], ["N", 0.8333, 0.6667, 0.5376], ["N", 0.8333, 0.1667, 0.5376], ["Ga", 0.0, 0.5, 0.4952], ["Ga", 0.1667, 0.8333, 0.4952], ["Ga", 0.0, 0.0, 0.4952], ["Ga", 0.1667, 0.3333, 0.4952], ["Ga", 0.3333, 0.6667, 0.4952], ["Ga", 0.3333, 0.1667, 0.4952], ["Ga", 0.5, 0.5, 0.4952], ["Ga", 0.6667, 0.8333, 0.4952], ["Ga", 0.5, 0.0, 0.4952], ["Ga", 0.6667, 0.3333, 0.4952], ["Ga", 0.8333, 0.6667, 0.4952], ["Ga", 0.8333, 0.1667, 0.4952], ["N", 0.1667, 0.6667, 0.4813], ["N", 0.3333, 1.0, 0.4813], ["N", 0.1667, 0.1667, 0.4813], ["N", 0.3333, 0.5, 0.4813], ["N", 0.5, 0.8333, 0.4813], ["N", 0.5, 0.3333, 0.4813], ["N", 0.6667, 0.6667, 0.4813], ["N", 0.8333, 1.0, 0.4813], ["N", 0.6667, 0.1667, 0.4813], ["N", 0.8333, 0.5, 0.4813], ["N", 0.0, 0.8333, 0.4813], ["N", 1.0, 0.3333, 0.4813], ["Ga", 0.1667, 0.6667, 0.4389], ["Ga", 0.3333, 1.0, 0.4389], ["Ga", 0.1667, 0.1667, 0.4389], ["Ga", 0.3333, 0.5, 0.4389], ["Ga", 0.5, 0.8333, 0.4389], ["Ga", 0.5, 0.3333, 0.4389], ["Ga", 0.6667, 0.6667, 0.4389], ["Ga", 0.8333, 1.0, 0.4389], ["Ga", 0.6667, 0.1667, 0.4389], ["Ga", 0.8333, 0.5, 0.4389], ["Ga", 0.0, 0.8333, 0.4389], ["Ga", 1.0, 0.3333, 0.4389], ["N", 0.0, 0.5, 0.4251], ["N", 0.1667, 0.8333, 0.4251], ["N", 0.0, 0.0, 0.4251], ["N", 0.1667, 0.3333, 0.4251], ["N", 0.3333, 0.6667, 0.4251], ["N", 0.3333, 0.1667, 0.4251], ["N", 0.5, 0.5, 0.4251], ["N", 0.6667, 0.8333, 0.4251], ["N", 0.5, 0.0, 0.4251], ["N", 0.6667, 0.3333, 0.4251], ["N", 0.8333, 0.6667, 0.4251], ["N", 0.8333, 0.1667, 0.4251], ["Ga", 0.0, 0.5, 0.3827], ["Ga", 0.1667, 0.8333, 0.3827], ["Ga", 0.0, 0.0, 0.3827], ["Ga", 0.1667, 0.3333, 0.3827], ["Ga", 0.3333, 0.6667, 0.3827], ["Ga", 0.3333, 0.1667, 0.3827], ["Ga", 0.5, 0.5, 0.3827], ["Ga", 0.6667, 0.8333, 0.3827], ["Ga", 0.5, 0.0, 0.3827], ["Ga", 0.6667, 0.3333, 0.3827], ["Ga", 0.8333, 0.6667, 0.3827], ["Ga", 0.8333, 0.1667, 0.3827], ["N", 0.1667, 0.6667, 0.3688], ["N", 0.3333, 1.0, 0.3688], ["N", 0.1667, 0.1667, 0.3688], ["N", 0.3333, 0.5, 0.3688], ["N", 0.5, 0.8333, 0.3688], ["N", 0.5, 0.3333, 0.3688], ["N", 0.6667, 0.6667, 0.3688], ["N", 0.8333, 1.0, 0.3688], ["N", 0.6667, 0.1667, 0.3688], ["N", 0.8333, 0.5, 0.3688], ["N", 0.0, 0.8333, 0.3688], ["N", 1.0, 0.3333, 0.3688], ["H", 0.3333, 1.0, 0.3467], ["H", 0.1667, 0.1667, 0.3467], ["H", 0.3333, 0.5, 0.3467], ["H", 0.5, 0.8333, 0.3467], ["H", 0.6667, 0.6667, 0.3467], ["H", 0.6667, 0.1667, 0.3467], ["H", 0.8333, 0.5, 0.3467], ["H", 0.0, 0.8333, 0.3467], ["H", 1.0, 0.3333, 0.3467], ["Ga", 0.0058, 0.4968, 0.9971], ["Ga", 0.1737, 0.8311, 0.9998], ["Ga", 0.0085, 0.0005, 0.0003], ["Ga", 0.1731, 0.333, 0.9994], ["Ga", 0.3397, 0.6659, 0.9984], ["Ga", 0.3411, 0.1665, 0.9995], ["Ga", 0.5046, 0.4981, 0.9992], ["Ga", 0.6713, 0.832, 0.0008], ["Ga", 0.5035, 0.9968, 0.9982], ["Ga", 0.6737, 0.3306, 0.0013], ["Ga", 0.837, 0.6649, 0.0018], ["Ga", 0.8411, 0.1658, 0.0009], ["N", 0.1707, 0.6639, 0.0126], ["N", 0.339, 0.9989, 0.0135], ["N", 0.1742, 0.1666, 0.014], ["N", 0.3389, 0.5, 0.0136], ["N", 0.5034, 0.8327, 0.0137], ["N", 0.5061, 0.3327, 0.014], ["N", 0.6692, 0.6641, 0.0146], ["N", 0.8402, 0.9985, 0.0144], ["N", 0.6701, 0.1613, 0.014], ["N", 0.8408, 0.4997, 0.0137], ["N", 0.0065, 0.8317, 0.0134], ["N", 0.0064, 0.3324, 0.0143], ["Ga", 0.1668, 0.6656, 0.0554], ["Ga", 0.3346, 0.0001, 0.056], ["Ga", 0.1678, 0.1672, 0.0561], ["Ga", 0.3341, 0.5002, 0.0558], ["Ga", 0.4999, 0.8332, 0.0559], ["Ga", 0.5006, 0.3336, 0.0561], ["Ga", 0.6662, 0.666, 0.0565], ["Ga", 0.8342, 0.0, 0.0564], ["Ga", 0.6666, 0.1653, 0.0562], ["Ga", 0.835, 0.4998, 0.0561], ["Ga", 0.0012, 0.8334, 0.0563], ["Ga", 0.0011, 0.3337, 0.0561], ["N", 0.0, 0.5, 0.0701], ["N", 0.1667, 0.8333, 0.0701], ["N", 0.0, 0.0, 0.0701], ["N", 0.1667, 0.3333, 0.0701], ["N", 0.3333, 0.6667, 0.0701], ["N", 0.3333, 0.1667, 0.0701], ["N", 0.5, 0.5, 0.0701], ["N", 0.6667, 0.8333, 0.0701], ["N", 0.5, 0.0, 0.0701], ["N", 0.6667, 0.3333, 0.0701], ["N", 0.8333, 0.6667, 0.0701], ["N", 0.8333, 0.1667, 0.0701], ["Ga", 0.0, 0.5, 0.1125], ["Ga", 0.1667, 0.8333, 0.1125], ["Ga", 0.0, 0.0, 0.1125], ["Ga", 0.1667, 0.3333, 0.1125], ["Ga", 0.3333, 0.6667, 0.1125], ["Ga", 0.3333, 0.1667, 0.1125], ["Ga", 0.5, 0.5, 0.1125], ["Ga", 0.6667, 0.8333, 0.1125], ["Ga", 0.5, 0.0, 0.1125], ["Ga", 0.6667, 0.3333, 0.1125], ["Ga", 0.8333, 0.6667, 0.1125], ["Ga", 0.8333, 0.1667, 0.1125], ["N", 0.1667, 0.6667, 0.1264], ["N", 0.3333, 1.0, 0.1264], ["N", 0.1667, 0.1667, 0.1264], ["N", 0.3333, 0.5, 0.1264], ["N", 0.5, 0.8333, 0.1264], ["N", 0.5, 0.3333, 0.1264], ["N", 0.6667, 0.6667, 0.1264], ["N", 0.8333, 1.0, 0.1264], ["N", 0.6667, 0.1667, 0.1264], ["N", 0.8333, 0.5, 0.1264], ["N", 0.0, 0.8333, 0.1264], ["N", 1.0, 0.3333, 0.1264], ["Ga", 0.1667, 0.6667, 0.1688], ["Ga", 0.3333, 1.0, 0.1688], ["Ga", 0.1667, 0.1667, 0.1688], ["Ga", 0.3333, 0.5, 0.1688], ["Ga", 0.5, 0.8333, 0.1688], ["Ga", 0.5, 0.3333, 0.1688], ["Ga", 0.6667, 0.6667, 0.1688], ["Ga", 0.8333, 1.0, 0.1688], ["Ga", 0.6667, 0.1667, 0.1688], ["Ga", 0.8333, 0.5, 0.1688], ["Ga", 0.0, 0.8333, 0.1688], ["Ga", 1.0, 0.3333, 0.1688], ["N", 0.0, 0.5, 0.1826], ["N", 0.1667, 0.8333, 0.1826], ["N", 0.0, 0.0, 0.1826], ["N", 0.1667, 0.3333, 0.1826], ["N", 0.3333, 0.6667, 0.1826], ["N", 0.3333, 0.1667, 0.1826], ["N", 0.5, 0.5, 0.1826], ["N", 0.6667, 0.8333, 0.1826], ["N", 0.5, 0.0, 0.1826], ["N", 0.6667, 0.3333, 0.1826], ["N", 0.8333, 0.6667, 0.1826], ["N", 0.8333, 0.1667, 0.1826], ["Ga", 0.0, 0.5, 0.225], ["Ga", 0.1667, 0.8333, 0.225], ["Ga", 0.0, 0.0, 0.225], ["Ga", 0.1667, 0.3333, 0.225], ["Ga", 0.3333, 0.6667, 0.225], ["Ga", 0.3333, 0.1667, 0.225], ["Ga", 0.5, 0.5, 0.225], ["Ga", 0.6667, 0.8333, 0.225], ["Ga", 0.5, 0.0, 0.225], ["Ga", 0.6667, 0.3333, 0.225], ["Ga", 0.8333, 0.6667, 0.225], ["Ga", 0.8333, 0.1667, 0.225], ["N", 0.1667, 0.6667, 0.2389], ["N", 0.3333, 1.0, 0.2389], ["N", 0.1667, 0.1667, 0.2389], ["N", 0.3333, 0.5, 0.2389], ["N", 0.5, 0.8333, 0.2389], ["N", 0.5, 0.3333, 0.2389], ["N", 0.6667, 0.6667, 0.2389], ["N", 0.8333, 1.0, 0.2389], ["N", 0.6667, 0.1667, 0.2389], ["N", 0.8333, 0.5, 0.2389], ["N", 0.0, 0.8333, 0.2389], ["N", 1.0, 0.3333, 0.2389], ["H", 0.3333, 1.0, 0.261], ["H", 0.1667, 0.1667, 0.261], ["H", 0.3333, 0.5, 0.261], ["H", 0.5, 0.8333, 0.261], ["H", 0.6667, 0.6667, 0.261], ["H", 0.6667, 0.1667, 0.261], ["H", 0.8333, 0.5, 0.261], ["H", 0.0, 0.8333, 0.261], ["H", 1.0, 0.3333, 0.261], ["N", 0.72, 0.4937, 0.9088], ["N", 0.8092, 0.7749, 0.7018], ["N", 0.0146, 0.9971, 0.9577], ["N", 0.055, 0.212, 0.7657], ["N", 0.1879, 0.9909, 0.9038], ["N", 0.0997, 0.9557, 0.7965], ["N", 0.2931, 0.1283, 0.6459], ["N", 0.6868, 0.3302, 0.9595], ["Si", 0.7045, 0.848, 0.8949], ["O", 0.8526, 0.684, 0.6486], ["Al", 0.8335, 0.6601, 0.8909], ["Al", 0.0166, 0.9939, 0.8926], ["O", 0.3985, 0.043, 0.8034], ["Si", 0.2216, 0.3562, 0.7736], ["Al", 0.6536, 0.4659, 0.8414], ["Si", 0.3806, 0.0145, 0.8376], ["O", 0.4976, 0.9797, 0.8492], ["N", 0.0141, 0.3312, 0.7033], ["Al", 0.4505, 0.4892, 0.727], ["Al", 0.331, 0.0024, 0.7686], ["Al", 0.1441, 0.9692, 0.7185], ["N", 0.8046, 0.2911, 0.9106], ["Si", 0.722, 0.8806, 0.7911], ["N", 0.6654, 0.2039, 0.7016], ["O", 0.7779, 0.7761, 0.8036], ["N", 0.18, 0.3284, 0.9572], ["O", 0.001, 0.033, 0.6479], ["N", 0.7132, 0.3513, 0.8573], ["Al", 0.1468, 0.4354, 0.8309], ["N", 0.5026, 0.0267, 0.753], ["O", 0.6087, 0.5924, 0.6632], ["Al", 0.0651, 0.5249, 0.7888], ["Al", 0.6594, 0.3623, 0.7172], ["Si", 0.4005, 0.722, 0.7136], ["Al", 0.7224, 0.6157, 0.7798], ["Al", 0.8548, 0.5223, 0.6645], ["N", 0.3434, 0.6657, 0.9563], ["N", 0.3498, 0.1671, 0.9567], ["Si", 0.7008, 0.3453, 0.8938], ["Al", 0.6698, 0.1954, 0.6616], ["N", 0.721, 0.638, 0.8592], ["O", 0.0536, 0.7771, 0.7112], ["N", 0.0072, 0.7153, 0.8777], ["O", 0.4241, 0.6786, 0.8603], ["O", 0.8366, 0.0363, 0.8058], ["N", 0.242, 0.5002, 0.7942], ["Al", 0.8952, 0.2059, 0.785], ["Al", 0.352, 0.1631, 0.89], ["N", 0.4963, 0.3684, 0.7036], ["N", 0.5082, 0.8778, 0.6988], ["Al", 0.5357, 0.8847, 0.7621], ["N", 0.7093, 0.884, 0.8573], ["N", 0.9736, 0.3578, 0.8109], ["Al", 0.8518, 0.1707, 0.8955], ["Si", 0.1622, 0.1556, 0.6601], ["Al", 0.1238, 0.0846, 0.7703], ["N", 0.5059, 0.0279, 0.6479], ["N", 0.5468, 0.8102, 0.8015], ["Si", 0.8772, 0.6816, 0.7196], ["N", 0.2178, 0.8787, 0.8487], ["Al", 0.0054, 0.3405, 0.664], ["Al", 0.0793, 0.6791, 0.8427], ["O", 0.1934, 0.3207, 0.8506], ["N", 0.8149, 0.5221, 0.703], ["O", 0.0728, 0.54, 0.7499], ["Al", 0.5431, 0.4035, 0.6647], ["O", 0.8085, 0.2247, 0.7531], ["N", 0.6788, 0.3654, 0.6489], ["Si", 0.3317, 0.001, 0.6608], ["O", 0.0067, 0.9804, 0.7384], ["N", 0.5382, 0.5514, 0.7623], ["N", 0.3181, 0.2949, 0.793], ["O", 0.598, 0.3136, 0.7541], ["N", 0.5093, 0.4951, 0.9564], ["Al", 0.6816, 0.4987, 0.946], ["N", 0.7122, 0.903, 0.7561], ["Al", 0.3461, 0.1949, 0.7122], ["Al", 0.3351, 0.8216, 0.9405], ["Al", 0.1389, 0.9866, 0.8342], ["O", 0.8162, 0.6681, 0.9606], ["O", 0.1933, 0.8305, 0.7586], ["Al", 0.8036, 0.2903, 0.833], ["O", 0.2036, 0.8566, 0.9583], ["N", 0.8628, 0.0642, 0.7045], ["N", 0.3427, 0.0298, 0.6973], ["Al", 0.6433, 0.1907, 0.7694], ["Al", 0.3447, 0.3301, 0.9442], ["N", 0.2305, 0.4964, 0.9042], ["Al", 0.8688, 0.0489, 0.8437], ["N", 0.3322, 0.1427, 0.8496], ["Al", 0.8472, 0.0347, 0.6656], ["N", 0.7036, 0.8577, 0.6514], ["N", 0.676, 0.835, 0.9591], ["O", 0.4749, 0.4376, 0.8524], ["O", 0.1414, 0.2972, 0.6485], ["Al", 0.6765, 0.9976, 0.9466], ["O", 0.3176, 0.2921, 0.9052], ["O", 0.412, 0.4187, 0.6425], ["N", 0.3959, 0.7166, 0.7493], ["N", 0.2129, 0.8367, 0.6493], ["O", 0.7113, 0.1856, 0.8029], ["Al", 0.8176, 0.8017, 0.8421], ["Al", 0.8413, 0.8336, 0.9471], ["Al", 0.5135, 0.6652, 0.9434], ["O", 0.5233, 0.2101, 0.9054], ["N", 0.0266, 0.6495, 0.8054], ["Al", 0.1979, 0.6735, 0.6636], ["Al", 0.1788, 0.4952, 0.9424], ["Al", 0.1483, 0.4737, 0.7241], ["Si", 0.174, 0.8382, 0.8861], ["N", 0.0165, 0.164, 0.9039], ["Al", 0.518, 0.1701, 0.9443], ["N", 0.2723, 0.104, 0.7465], ["Si", 0.2701, 0.6335, 0.8815], ["Al", 0.5027, 0.0316, 0.7129], ["Al", 0.1478, 0.7057, 0.7318], ["N", 0.2633, 0.4037, 0.7371], ["O", 0.443, 0.6038, 0.6997], ["N", 0.28, 0.7785, 0.9012], ["N", 0.8429, 0.1663, 0.9581], ["N", 0.2253, 0.6482, 0.7026], ["Al", 0.8264, 0.914, 0.7272], ["Al", 0.333, 0.2998, 0.8336], ["Al", 0.1843, 0.9999, 0.9451], ["N", 0.8525, 0.8399, 0.9067], ["N", 0.0186, 0.5132, 0.6511], ["N", 0.5076, 0.9969, 0.9538], ["O", 0.853, 0.1864, 0.8574], ["Al", 0.4343, 0.5701, 0.6622], ["N", 0.8753, 0.6911, 0.7559], ["N", 0.9847, 0.9763, 0.8522], ["N", 0.1684, 0.1466, 0.6963], ["Al", 0.5212, 0.8653, 0.6606], ["N", 0.6546, 0.4632, 0.8032], ["Al", 0.5322, 0.8444, 0.8413], ["Al", 0.0325, 0.7808, 0.7814], ["Al", 0.0555, 0.1897, 0.7207], ["Si", 0.7533, 0.7392, 0.6678], ["Al", 0.8271, 0.2062, 0.7156], ["Al", 0.1834, 0.3245, 0.8905], ["Al", 0.5057, 0.3773, 0.7797], ["Al", 0.0153, 0.1659, 0.9454], ["O", 0.7157, 0.996, 0.9085], ["Si", 0.844, 0.3278, 0.9465], ["N", 0.8334, 0.1861, 0.6495], ["N", 0.5671, 0.6956, 0.9057], ["N", 0.0022, 0.4665, 0.9562], ["N", 0.3719, 0.6835, 0.6476], ["Al", 0.5367, 0.6001, 0.8712], ["N", 0.1577, 0.5751, 0.8532], ["Al", 0.4265, 0.6294, 0.7801]]}, "structure_after_r2scan": {"lattice_angstrom": [[9.567, 5.524, 0.0], [-9.567, 5.524, 0.0], [0.0, 0.0, 46.17]], "sites_fractional": [["Ga", 0.0025, 0.5059, 0.609], ["Ga", 0.1703, 0.8357, 0.6097], ["Ga", 0.9983, 0.0046, 0.6066], ["Ga", 0.1647, 0.3343, 0.6071], ["Ga", 0.3369, 0.6731, 0.607], ["Ga", 0.3271, 0.1637, 0.6067], ["Ga", 0.4874, 0.4911, 0.6052], ["Ga", 0.6707, 0.8386, 0.6089], ["Ga", 0.4986, 0.0093, 0.6067], ["Ga", 0.6663, 0.342, 0.6077], ["Ga", 0.8342, 0.6721, 0.6074], ["Ga", 0.8308, 0.1729, 0.6084], ["N", 0.1676, 0.6691, 0.5937], ["N", 0.3307, 0.0006, 0.5923], ["N", 0.1636, 0.17, 0.5928], ["N", 0.3276, 0.5018, 0.5928], ["N", 0.5057, 0.8417, 0.5941], ["N", 0.4962, 0.3307, 0.5928], ["N", 0.6612, 0.6649, 0.5953], ["N", 0.8325, 0.0049, 0.5937], ["N", 0.6674, 0.1752, 0.5934], ["N", 0.8362, 0.5071, 0.5941], ["N", 0.0014, 0.8382, 0.5949], ["N", 0.9996, 0.3377, 0.5943], ["Ga", 0.1665, 0.667, 0.5518], ["Ga", 0.3328, 0.9995, 0.551], ["Ga", 0.1665, 0.1673, 0.5509], ["Ga", 0.3318, 0.5002, 0.5508], ["Ga", 0.5012, 0.8348, 0.5517], ["Ga", 0.4997, 0.3321, 0.5509], ["Ga", 0.6663, 0.6669, 0.5518], ["Ga", 0.8331, 0.0009, 0.5515], ["Ga", 0.6669, 0.1677, 0.5515], ["Ga", 0.8343, 0.5008, 0.5517], ["Ga", 0.0014, 0.8342, 0.552], ["Ga", 0.9999, 0.3342, 0.5518], ["N", 0.0, 0.5, 0.5376], ["N", 0.1667, 0.8333, 0.5376], ["N", 0.0, 0.0, 0.5376], ["N", 0.1667, 0.3333, 0.5376], ["N", 0.3333, 0.6667, 0.5376], ["N", 0.3333, 0.1667, 0.5376], ["N", 0.5, 0.5, 0.5376], ["N", 0.6667, 0.8333, 0.5376], ["N", 0.5, 0.0, 0.5376], ["N", 0.6667, 0.3333, 0.5376], ["N", 0.8333, 0.6667, 0.5376], ["N", 0.8333, 0.1667, 0.5376], ["Ga", 0.0, 0.5, 0.4952], ["Ga", 0.1667, 0.8333, 0.4952], ["Ga", 0.0, 0.0, 0.4952], ["Ga", 0.1667, 0.3333, 0.4952], ["Ga", 0.3333, 0.6667, 0.4952], ["Ga", 0.3333, 0.1667, 0.4952], ["Ga", 0.5, 0.5, 0.4952], ["Ga", 0.6667, 0.8333, 0.4952], ["Ga", 0.5, 0.0, 0.4952], ["Ga", 0.6667, 0.3333, 0.4952], ["Ga", 0.8333, 0.6667, 0.4952], ["Ga", 0.8333, 0.1667, 0.4952], ["N", 0.1667, 0.6667, 0.4813], ["N", 0.3333, 1.0, 0.4813], ["N", 0.1667, 0.1667, 0.4813], ["N", 0.3333, 0.5, 0.4813], ["N", 0.5, 0.8333, 0.4813], ["N", 0.5, 0.3333, 0.4813], ["N", 0.6667, 0.6667, 0.4813], ["N", 0.8333, 1.0, 0.4813], ["N", 0.6667, 0.1667, 0.4813], ["N", 0.8333, 0.5, 0.4813], ["N", 0.0, 0.8333, 0.4813], ["N", 1.0, 0.3333, 0.4813], ["Ga", 0.1667, 0.6667, 0.4389], ["Ga", 0.3333, 1.0, 0.4389], ["Ga", 0.1667, 0.1667, 0.4389], ["Ga", 0.3333, 0.5, 0.4389], ["Ga", 0.5, 0.8333, 0.4389], ["Ga", 0.5, 0.3333, 0.4389], ["Ga", 0.6667, 0.6667, 0.4389], ["Ga", 0.8333, 1.0, 0.4389], ["Ga", 0.6667, 0.1667, 0.4389], ["Ga", 0.8333, 0.5, 0.4389], ["Ga", 0.0, 0.8333, 0.4389], ["Ga", 1.0, 0.3333, 0.4389], ["N", 0.0, 0.5, 0.4251], ["N", 0.1667, 0.8333, 0.4251], ["N", 0.0, 0.0, 0.4251], ["N", 0.1667, 0.3333, 0.4251], ["N", 0.3333, 0.6667, 0.4251], ["N", 0.3333, 0.1667, 0.4251], ["N", 0.5, 0.5, 0.4251], ["N", 0.6667, 0.8333, 0.4251], ["N", 0.5, 0.0, 0.4251], ["N", 0.6667, 0.3333, 0.4251], ["N", 0.8333, 0.6667, 0.4251], ["N", 0.8333, 0.1667, 0.4251], ["Ga", 0.0, 0.5, 0.3827], ["Ga", 0.1667, 0.8333, 0.3827], ["Ga", 0.0, 0.0, 0.3827], ["Ga", 0.1667, 0.3333, 0.3827], ["Ga", 0.3333, 0.6667, 0.3827], ["Ga", 0.3333, 0.1667, 0.3827], ["Ga", 0.5, 0.5, 0.3827], ["Ga", 0.6667, 0.8333, 0.3827], ["Ga", 0.5, 0.0, 0.3827], ["Ga", 0.6667, 0.3333, 0.3827], ["Ga", 0.8333, 0.6667, 0.3827], ["Ga", 0.8333, 0.1667, 0.3827], ["N", 0.1667, 0.6667, 0.3688], ["N", 0.3333, 1.0, 0.3688], ["N", 0.1667, 0.1667, 0.3688], ["N", 0.3333, 0.5, 0.3688], ["N", 0.5, 0.8333, 0.3688], ["N", 0.5, 0.3333, 0.3688], ["N", 0.6667, 0.6667, 0.3688], ["N", 0.8333, 1.0, 0.3688], ["N", 0.6667, 0.1667, 0.3688], ["N", 0.8333, 0.5, 0.3688], ["N", 0.0, 0.8333, 0.3688], ["N", 1.0, 0.3333, 0.3688], ["H", 0.3333, 1.0, 0.3467], ["H", 0.1667, 0.1667, 0.3467], ["H", 0.3333, 0.5, 0.3467], ["H", 0.5, 0.8333, 0.3467], ["H", 0.6667, 0.6667, 0.3467], ["H", 0.6667, 0.1667, 0.3467], ["H", 0.8333, 0.5, 0.3467], ["H", 0.0, 0.8333, 0.3467], ["H", 1.0, 0.3333, 0.3467], ["Ga", 0.0, 0.4939, 0.9974], ["Ga", 0.1692, 0.8293, 0.0002], ["Ga", 0.0033, 0.9982, 0.0004], ["Ga", 0.1678, 0.3304, 0.9997], ["Ga", 0.3343, 0.6635, 0.9987], ["Ga", 0.336, 0.1642, 0.9997], ["Ga", 0.4991, 0.4958, 0.9995], ["Ga", 0.666, 0.8295, 0.0011], ["Ga", 0.4985, 0.9946, 0.9985], ["Ga", 0.6683, 0.3282, 0.0016], ["Ga", 0.8323, 0.6626, 0.0019], ["Ga", 0.8361, 0.1637, 0.0011], ["N", 0.1656, 0.6617, 0.0128], ["N", 0.3348, 0.9971, 0.0138], ["N", 0.1696, 0.1642, 0.0142], ["N", 0.3341, 0.4978, 0.0138], ["N", 0.4987, 0.8307, 0.0139], ["N", 0.5013, 0.3306, 0.0142], ["N", 0.6649, 0.6621, 0.0148], ["N", 0.8357, 0.9964, 0.0145], ["N", 0.6657, 0.1594, 0.0143], ["N", 0.8362, 0.4977, 0.0139], ["N", 0.0021, 0.8296, 0.0135], ["N", 0.0018, 0.3303, 0.0145], ["Ga", 0.1663, 0.6654, 0.0555], ["Ga", 0.3342, 0.0001, 0.056], ["Ga", 0.1673, 0.167, 0.0561], ["Ga", 0.3335, 0.4999, 0.0559], ["Ga", 0.4994, 0.8332, 0.056], ["Ga", 0.4999, 0.3333, 0.0562], ["Ga", 0.6658, 0.6658, 0.0565], ["Ga", 0.8338, 0.9999, 0.0564], ["Ga", 0.6661, 0.1649, 0.0563], ["Ga", 0.8346, 0.4997, 0.0561], ["Ga", 0.0007, 0.8332, 0.0562], ["Ga", 0.0007, 0.3334, 0.0561], ["N", 0.0, 0.5, 0.0701], ["N", 0.1667, 0.8333, 0.0701], ["N", 0.0, 0.0, 0.0701], ["N", 0.1667, 0.3333, 0.0701], ["N", 0.3333, 0.6667, 0.0701], ["N", 0.3333, 0.1667, 0.0701], ["N", 0.5, 0.5, 0.0701], ["N", 0.6667, 0.8333, 0.0701], ["N", 0.5, 0.0, 0.0701], ["N", 0.6667, 0.3333, 0.0701], ["N", 0.8333, 0.6667, 0.0701], ["N", 0.8333, 0.1667, 0.0701], ["Ga", 0.0, 0.5, 0.1125], ["Ga", 0.1667, 0.8333, 0.1125], ["Ga", 0.0, 0.0, 0.1125], ["Ga", 0.1667, 0.3333, 0.1125], ["Ga", 0.3333, 0.6667, 0.1125], ["Ga", 0.3333, 0.1667, 0.1125], ["Ga", 0.5, 0.5, 0.1125], ["Ga", 0.6667, 0.8333, 0.1125], ["Ga", 0.5, 0.0, 0.1125], ["Ga", 0.6667, 0.3333, 0.1125], ["Ga", 0.8333, 0.6667, 0.1125], ["Ga", 0.8333, 0.1667, 0.1125], ["N", 0.1667, 0.6667, 0.1264], ["N", 0.3333, 1.0, 0.1264], ["N", 0.1667, 0.1667, 0.1264], ["N", 0.3333, 0.5, 0.1264], ["N", 0.5, 0.8333, 0.1264], ["N", 0.5, 0.3333, 0.1264], ["N", 0.6667, 0.6667, 0.1264], ["N", 0.8333, 1.0, 0.1264], ["N", 0.6667, 0.1667, 0.1264], ["N", 0.8333, 0.5, 0.1264], ["N", 0.0, 0.8333, 0.1264], ["N", 1.0, 0.3333, 0.1264], ["Ga", 0.1667, 0.6667, 0.1688], ["Ga", 0.3333, 1.0, 0.1688], ["Ga", 0.1667, 0.1667, 0.1688], ["Ga", 0.3333, 0.5, 0.1688], ["Ga", 0.5, 0.8333, 0.1688], ["Ga", 0.5, 0.3333, 0.1688], ["Ga", 0.6667, 0.6667, 0.1688], ["Ga", 0.8333, 1.0, 0.1688], ["Ga", 0.6667, 0.1667, 0.1688], ["Ga", 0.8333, 0.5, 0.1688], ["Ga", 0.0, 0.8333, 0.1688], ["Ga", 1.0, 0.3333, 0.1688], ["N", 0.0, 0.5, 0.1826], ["N", 0.1667, 0.8333, 0.1826], ["N", 0.0, 0.0, 0.1826], ["N", 0.1667, 0.3333, 0.1826], ["N", 0.3333, 0.6667, 0.1826], ["N", 0.3333, 0.1667, 0.1826], ["N", 0.5, 0.5, 0.1826], ["N", 0.6667, 0.8333, 0.1826], ["N", 0.5, 0.0, 0.1826], ["N", 0.6667, 0.3333, 0.1826], ["N", 0.8333, 0.6667, 0.1826], ["N", 0.8333, 0.1667, 0.1826], ["Ga", 0.0, 0.5, 0.225], ["Ga", 0.1667, 0.8333, 0.225], ["Ga", 0.0, 0.0, 0.225], ["Ga", 0.1667, 0.3333, 0.225], ["Ga", 0.3333, 0.6667, 0.225], ["Ga", 0.3333, 0.1667, 0.225], ["Ga", 0.5, 0.5, 0.225], ["Ga", 0.6667, 0.8333, 0.225], ["Ga", 0.5, 0.0, 0.225], ["Ga", 0.6667, 0.3333, 0.225], ["Ga", 0.8333, 0.6667, 0.225], ["Ga", 0.8333, 0.1667, 0.225], ["N", 0.1667, 0.6667, 0.2389], ["N", 0.3333, 1.0, 0.2389], ["N", 0.1667, 0.1667, 0.2389], ["N", 0.3333, 0.5, 0.2389], ["N", 0.5, 0.8333, 0.2389], ["N", 0.5, 0.3333, 0.2389], ["N", 0.6667, 0.6667, 0.2389], ["N", 0.8333, 1.0, 0.2389], ["N", 0.6667, 0.1667, 0.2389], ["N", 0.8333, 0.5, 0.2389], ["N", 0.0, 0.8333, 0.2389], ["N", 1.0, 0.3333, 0.2389], ["H", 0.3333, 1.0, 0.261], ["H", 0.1667, 0.1667, 0.261], ["H", 0.3333, 0.5, 0.261], ["H", 0.5, 0.8333, 0.261], ["H", 0.6667, 0.6667, 0.261], ["H", 0.6667, 0.1667, 0.261], ["H", 0.8333, 0.5, 0.261], ["H", 0.0, 0.8333, 0.261], ["H", 1.0, 0.3333, 0.261], ["N", 0.707, 0.4863, 0.9094], ["N", 0.794, 0.7711, 0.7025], ["N", 0.0051, 0.992, 0.9581], ["N", 0.0392, 0.2052, 0.7666], ["N", 0.1751, 0.9841, 0.9042], ["N", 0.079, 0.9474, 0.7971], ["N", 0.2828, 0.1251, 0.6464], ["N", 0.6773, 0.3254, 0.9601], ["Si", 0.6916, 0.841, 0.895], ["O", 0.8413, 0.6816, 0.6491], ["Al", 0.8191, 0.6515, 0.8909], ["Al", 0.003, 0.9863, 0.8927], ["O", 0.3796, 0.0315, 0.8036], ["Si", 0.2052, 0.3494, 0.7745], ["Al", 0.6375, 0.4585, 0.8419], ["Si", 0.3639, 0.0059, 0.8378], ["O", 0.4818, 0.9731, 0.85], ["N", 0.0011, 0.3277, 0.704], ["Al", 0.4333, 0.483, 0.7279], ["Al", 0.3169, 0.996, 0.7686], ["Al", 0.1298, 0.9626, 0.7196], ["N", 0.7896, 0.2824, 0.9113], ["Si", 0.7056, 0.8741, 0.7917], ["N", 0.653, 0.2004, 0.7021], ["O", 0.7592, 0.7678, 0.804], ["N", 0.1708, 0.3233, 0.9578], ["O", 0.992, 0.0331, 0.648], ["N", 0.6987, 0.3447, 0.8578], ["Al", 0.1295, 0.4275, 0.8315], ["N", 0.4889, 0.0214, 0.7535], ["O", 0.597, 0.5906, 0.6639], ["Al", 0.048, 0.5177, 0.7895], ["Al", 0.6445, 0.3578, 0.7181], ["Si", 0.385, 0.7173, 0.7143], ["Al", 0.7049, 0.6084, 0.7805], ["Al", 0.8437, 0.5199, 0.6653], ["N", 0.3336, 0.6608, 0.9569], ["N", 0.3406, 0.1623, 0.9572], ["Si", 0.6874, 0.3387, 0.894], ["Al", 0.6602, 0.1932, 0.6623], ["N", 0.7041, 0.6308, 0.8598], ["O", 0.037, 0.7718, 0.7113], ["N", 0.9928, 0.7067, 0.8786], ["O", 0.4085, 0.6714, 0.8606], ["O", 0.82, 0.029, 0.8063], ["N", 0.2253, 0.4939, 0.7948], ["Al", 0.8793, 0.1989, 0.7856], ["Al", 0.3384, 0.156, 0.89], ["N", 0.4818, 0.364, 0.7041], ["N", 0.4941, 0.8726, 0.6994], ["Al", 0.5212, 0.8792, 0.7626], ["N", 0.6941, 0.8772, 0.8577], ["N", 0.9574, 0.3505, 0.8115], ["Al", 0.8385, 0.1639, 0.8957], ["Si", 0.1527, 0.1534, 0.6609], ["Al", 0.1079, 0.0773, 0.771], ["N", 0.4966, 0.0253, 0.6485], ["N", 0.5304, 0.804, 0.8019], ["Si", 0.8612, 0.6771, 0.7203], ["N", 0.2023, 0.8699, 0.8492], ["Al", 0.9952, 0.3385, 0.6649], ["Al", 0.0629, 0.6699, 0.8435], ["O", 0.1776, 0.3133, 0.8511], ["N", 0.7991, 0.5178, 0.7034], ["O", 0.0572, 0.534, 0.7506], ["Al", 0.5334, 0.4015, 0.6656], ["O", 0.7943, 0.2214, 0.7538], ["N", 0.6692, 0.3633, 0.6494], ["Si", 0.3213, 0.9983, 0.6615], ["O", 0.9928, 0.9768, 0.7386], ["N", 0.5212, 0.5453, 0.7631], ["N", 0.3015, 0.2884, 0.7938], ["O", 0.5814, 0.3074, 0.7545], ["N", 0.4994, 0.4898, 0.957], ["Al", 0.6714, 0.4934, 0.9464], ["N", 0.6973, 0.8976, 0.7566], ["Al", 0.3321, 0.1896, 0.7129], ["Al", 0.3246, 0.8156, 0.9406], ["Al", 0.1223, 0.9776, 0.8345], ["O", 0.8063, 0.6632, 0.9611], ["O", 0.176, 0.8257, 0.7584], ["Al", 0.7876, 0.283, 0.8333], ["O", 0.1959, 0.8534, 0.959], ["N", 0.85, 0.0615, 0.7052], ["N", 0.331, 0.0259, 0.6979], ["Al", 0.6288, 0.1865, 0.77], ["Al", 0.3346, 0.3248, 0.9443], ["N", 0.2215, 0.49, 0.9049], ["Al", 0.8531, 0.0417, 0.8439], ["N", 0.3168, 0.1347, 0.8498], ["Al", 0.8376, 0.0331, 0.6664], ["N", 0.6938, 0.8565, 0.6518], ["N", 0.6667, 0.8299, 0.9596], ["O", 0.458, 0.4284, 0.8538], ["O", 0.1331, 0.2968, 0.6491], ["Al", 0.6667, 0.9922, 0.9469], ["O", 0.3023, 0.2826, 0.9058], ["O", 0.403, 0.4158, 0.6428], ["N", 0.3805, 0.7116, 0.75], ["N", 0.204, 0.8342, 0.6496], ["O", 0.6934, 0.1772, 0.8035], ["Al", 0.8011, 0.7935, 0.8422], ["Al", 0.8309, 0.8278, 0.9472], ["Al", 0.5023, 0.6596, 0.9436], ["O", 0.5097, 0.2034, 0.9057], ["N", 0.0103, 0.6426, 0.8062], ["Al", 0.187, 0.6708, 0.6643], ["Al", 0.1691, 0.4899, 0.9426], ["Al", 0.1345, 0.4691, 0.7251], ["Si", 0.1591, 0.8298, 0.8865], ["N", 0.0037, 0.1578, 0.9045], ["Al", 0.5083, 0.1649, 0.9444], ["N", 0.2576, 0.0988, 0.7471], ["Si", 0.2549, 0.6253, 0.8818], ["Al", 0.4905, 0.0275, 0.7135], ["Al", 0.1282, 0.6981, 0.7322], ["N", 0.2455, 0.3948, 0.7377], ["O", 0.4254, 0.597, 0.7004], ["N", 0.2656, 0.7706, 0.9019], ["N", 0.8333, 0.1614, 0.9586], ["N", 0.2101, 0.6438, 0.7033], ["Al", 0.8129, 0.911, 0.7279], ["Al", 0.3178, 0.2929, 0.834], ["Al", 0.1746, 0.9948, 0.9452], ["N", 0.8393, 0.8329, 0.9071], ["N", 0.0082, 0.5108, 0.6515], ["N", 0.4984, 0.992, 0.9545], ["O", 0.8374, 0.1789, 0.8579], ["Al", 0.4218, 0.5652, 0.663], ["N", 0.8582, 0.6836, 0.7565], ["N", 0.9685, 0.9683, 0.8527], ["N", 0.1557, 0.1425, 0.6968], ["Al", 0.5109, 0.8623, 0.6613], ["N", 0.6371, 0.4556, 0.8038], ["Al", 0.5166, 0.838, 0.8419], ["Al", 0.0161, 0.7735, 0.7822], ["Al", 0.0449, 0.1865, 0.7218], ["Si", 0.7417, 0.7368, 0.6684], ["Al", 0.8146, 0.203, 0.7165], ["Al", 0.1705, 0.318, 0.8906], ["Al", 0.4884, 0.3716, 0.7804], ["Al", 0.0054, 0.1612, 0.9456], ["O", 0.7046, 0.9893, 0.909], ["Si", 0.8331, 0.3224, 0.9467], ["N", 0.8241, 0.1844, 0.65], ["N", 0.5539, 0.6899, 0.906], ["N", 0.9925, 0.4602, 0.9567], ["N", 0.3613, 0.68, 0.6482], ["Al", 0.5201, 0.5928, 0.8715], ["N", 0.1381, 0.5636, 0.8546], ["Al", 0.4098, 0.6237, 0.7808]]}, "definitions": "The barrier for holes is the channel's valence edge less the insulator's, and that for electrons is the insulator's conduction edge less the channel's. By our own rule, the glass's valence edge passes over one filled level for every 20 anions, which in oxides usually puts it 0.2 to 0.7 eV under the highest, and with nitrogen can put it further. Its conduction edge passes over up to as many empty levels that are spread over fewer than ten atoms.", "run_times": ["r²SCAN and HSE06 on the channel's crystal (4 atoms): 11 s on 16 vCPUs (Intel Xeon).", "melt, quench and vibrations of the glass with PET-MAD, 6 runs (131 atoms): 1,709 to 1,812 s each on 4 vCPUs (Intel Xeon).", "r²SCAN relaxation of the glass in the DFT code, 6 runs (131 atoms): 104 to 210 s each on 16 vCPUs (AMD EPYC, Intel Xeon).", "levels of the glass in the DFT code, once with HSE06 and twice with dielectric-dependent PBE0, 6 runs (131 atoms): 132 to 283 s each on 16 vCPUs (AMD EPYC).", "melt and quench of the insulator on the channel with PET-MAD, 10 runs (319 atoms): 849 to 1,634 s each on 16 vCPUs (AMD EPYC, Intel Xeon).", "r²SCAN relaxation of the stack in the DFT code, 10 runs (409 atoms): 295 to 2,031 s each on 16 vCPUs (AMD EPYC, Intel Xeon)."]}